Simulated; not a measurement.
{"pair": "Te–Te", "atomic_numbers": [52, 52], "series": ["Short-range repulsion between Te and another atom", "Short-range repulsion between two atoms of one element"], "about": "The energy of two neutral atoms as they're pushed together, over that of the separate atoms in the same method. It sets how an ion scatters and slows in plasma etching, sputtering and implantation. Each value is that of the lowest electronic state found with the nuclei at rest. A real collision can be too fast to stay in that state, and can eject electrons, and in a solid the neighbours change the last few eV.", "method": "All-electron calculations in PySCF, spin-unrestricted, with scalar relativity (spin-free X2C), Gaussian nuclei, density fitting and no spin–orbit coupling. The basis is Dyall's uncontracted all-electron triple-zeta one, to which we added even-tempered diffuse functions, and d and f functions in its gaps. It has no counterpoise correction. Of the functionals, r²SCAN is the main one, and only ωB97M-V has a term for dispersion.", "search": "At each distance r²SCAN searched the spins and the numbers of filled σ, π, δ and φ orbitals, in the like double-zeta basis, with real orbitals and the symmetry C2v. It moved one electron at a time, tried the neighbouring distances' configurations and orbitals, and tried opposite spins on the two atoms. The other methods ranked up to twelve of its configurations within 2 eV of its lowest, in that basis. Its own lowest few and each of theirs were then run in the triple-zeta basis, where each method gives its lowest. They all start from r²SCAN's orbitals, so they can miss a state that it puts higher or lacks, as where Hartree–Fock would part the two spins further, or slide into another of the same symmetry. No solution's stability was tested, so one may be a saddle point, and too high. For each free atom, up to eight within 2 eV were run in every method. A d-block atom was also run from every high-spin filling of its s and d orbitals, and of their hybrids. Under about 100 eV, Hartree–Fock then made a like search of its own for the pair, and gives the lower of its two results. MP2 and CCSD(T) weren't run on that search's states.", "correlated_methods": "CCSD(T) is unrestricted MP2 in the triple-zeta basis, plus the difference between CCSD(T) and MP2 in the double-zeta one, without its highest empty orbitals. For the pair it's the lowest over the configurations that are lowest in r²SCAN, ωB97M-V or MP2. A run with an amplitude over 0.6 has broken down, and isn't counted, for the pair or for an atom. CCSD(T) also needs the same Hartree–Fock determinant in both bases. So under 100 eV it isn't given where a jump in the difference between their MP2 correlation energies suggests otherwise, as at about 0.2% of points. MP2 and CCSD(T) correlate the outer 32 of the 104 electrons, and are given only at distances where a gap still lies between those and the rest. In MP2 tests of four heavy pairs that freeze shallow shells, that raised the repulsion by up to 4% at 20 to 110 eV, and by up to 16% at a few eV.", "formulas": "ZBL, Kr–C and Molière aren't calculations of this pair. They're the general screened Coulomb formulas that simulators of sputtering and implantation use, with the last two on Firsov's screening length, as in SDTrimSP's manual (Mutzke et al., report IPP 2019-02).", "numerical_checks": "A sample of 89 pairs was searched again, about twice as widely. Atoms with open d shells are the hardest to search, and there is one such atom in 39 of those pairs, and two in 14. Of the sample's 1845 distances, the second search was over 0.05 eV lower at 5 (at worst by 0.08 eV, for Mg–La at 2.2 Å, or 4% of its energy of 2.11 eV), and the first at 4 (at worst by 0.12 eV, for Br–Zr at 2 Å, or 7.1% of its energy of -1.67 eV). At 24 test geometries of 12 pairs, a much finer grid, exact integrals on the same density, and dropping fewer nearly dependent functions each moved r²SCAN's repulsion by at most 0.004 eV, and at most 0.7%.", "lab_check": "This sort of pair hasn't been checked against measurements, which we have only for pairs of noble gases. Pairs of noble gases missed our check against 26 curves of 14 pairs, which were fitted to the scattering of fast beams between 1954 and 1974, and mostly come from one review (Leonas, Sov. Phys. Usp. 15, 266 (1973)). At the middles of those curves, from 0.4 to 78 eV, r²SCAN's closest approach is off by a mean 5.4% (the mark was 5%, the signed mean is +3.7% and the worst 13%), CCSD(T)'s by 5.4% and the ZBL formula's by 9.7%. In its changes between pairs, of a mean 0.61 Å, r²SCAN is off by 21% (the mark was a third), with the right sign in 219 of the 222 over 0.1 Å.", "free_atoms_in_r²SCAN": {"Te": {"spin": 2, "highest_filled_level_eV": -5.5}}, "energies_eV": [{"distance_Å": 0.35, "r²SCAN": 9777.4, "LDA": 9749.4, "PBE0": 9771.2, "ωB97M-V": 9777.5, "Hartree–Fock": 9794.1, "ZBL": 10208.1, "Kr–C": 9359.6, "Molière": 10621.4}, {"distance_Å": 0.4, "r²SCAN": 6859.7, "LDA": 6836.3, "PBE0": 6855.9, "ωB97M-V": 6861.3, "Hartree–Fock": 6879.2, "ZBL": 7030.8, "Kr–C": 6397.1, "Molière": 7593.0}, {"distance_Å": 0.45, "r²SCAN": 4960.8, "LDA": 4938.0, "PBE0": 4957.5, "ωB97M-V": 4962.6, "Hartree–Fock": 4984.5, "ZBL": 4979.5, "Kr–C": 4490.2, "Molière": 5543.6}, {"distance_Å": 0.5, "r²SCAN": 3670.7, "LDA": 3650.6, "PBE0": 3668.2, "ωB97M-V": 3672.8, "Hartree–Fock": 3694.9, "ZBL": 3607.4, "Kr–C": 3221.9, "Molière": 4110.5}, {"distance_Å": 0.6, "r²SCAN": 2067.8, "LDA": 2051.9, "PBE0": 2067.2, "ωB97M-V": 2071.6, "Hartree–Fock": 2094.7, "ZBL": 1995.4, "Kr–C": 1748.3, "Molière": 2335.5}, {"distance_Å": 0.7, "r²SCAN": 1224.3, "LDA": 1212.1, "PBE0": 1223.7, "ωB97M-V": 1227.2, "Hartree–Fock": 1244.5, "ZBL": 1163.5, "Kr–C": 1000.5, "Molière": 1368.3}, {"distance_Å": 0.8, "r²SCAN": 778.5, "LDA": 768.4, "PBE0": 778.0, "ωB97M-V": 780.8, "Hartree–Fock": 794.7, "ZBL": 705.5, "Kr–C": 594.9, "Molière": 818.9}, {"distance_Å": 0.9, "r²SCAN": 495.9, "LDA": 488.2, "PBE0": 495.2, "ωB97M-V": 497.5, "Hartree–Fock": 507.7, "MP2": 497.8, "CCSD(T)": 500.0, "ZBL": 441.4, "Kr–C": 363.7, "Molière": 498.0}, {"distance_Å": 1.0, "r²SCAN": 316.5, "LDA": 310.7, "PBE0": 315.8, "ωB97M-V": 317.5, "Hartree–Fock": 324.2, "MP2": 317.0, "CCSD(T)": 318.6, "ZBL": 283.4, "Kr–C": 226.9, "Molière": 306.7}, {"distance_Å": 1.1, "r²SCAN": 205.4, "LDA": 200.9, "PBE0": 204.9, "ωB97M-V": 206.1, "Hartree–Fock": 210.8, "MP2": 205.1, "CCSD(T)": 206.4, "ZBL": 186.2, "Kr–C": 143.8, "Molière": 190.8}, {"distance_Å": 1.2, "r²SCAN": 136.1, "LDA": 132.5, "PBE0": 135.7, "ωB97M-V": 136.6, "Hartree–Fock": 140.3, "MP2": 135.4, "CCSD(T)": 136.6, "ZBL": 124.8, "Kr–C": 92.17, "Molière": 119.7}, {"distance_Å": 1.3, "r²SCAN": 91.71, "LDA": 88.67, "PBE0": 91.39, "ωB97M-V": 92.11, "Hartree–Fock": 95.27, "MP2": 90.95, "CCSD(T)": 91.98, "ZBL": 85.26, "Kr–C": 59.63, "Molière": 75.59}, {"distance_Å": 1.4, "r²SCAN": 62.24, "LDA": 59.6, "PBE0": 61.97, "ωB97M-V": 62.55, "Hartree–Fock": 65.4, "MP2": 61.49, "CCSD(T)": 62.44, "ZBL": 59.22, "Kr–C": 38.86, "Molière": 48.03}, {"distance_Å": 1.5, "r²SCAN": 42.02, "LDA": 39.69, "PBE0": 41.79, "ωB97M-V": 42.27, "Hartree–Fock": 44.9, "MP2": 41.35, "CCSD(T)": 42.21, "ZBL": 41.77, "Kr–C": 25.48, "Molière": 30.67}, {"distance_Å": 1.6, "r²SCAN": 27.85, "LDA": 25.77, "PBE0": 27.65, "ωB97M-V": 28.05, "Hartree–Fock": 30.5, "MP2": 27.27, "CCSD(T)": 28.04, "ZBL": 29.88, "Kr–C": 16.79, "Molière": 19.68}, {"distance_Å": 1.8, "r²SCAN": 10.72, "LDA": 9.072, "PBE0": 10.59, "ωB97M-V": 10.9, "Hartree–Fock": 13.03, "MP2": 10.37, "CCSD(T)": 10.97, "ZBL": 15.84, "Kr–C": 7.38, "Molière": 8.19}, {"distance_Å": 2.0, "r²SCAN": 2.325, "LDA": 0.991, "PBE0": 2.267, "ωB97M-V": 2.556, "Hartree–Fock": 4.46, "MP2": 2.192, "CCSD(T)": 2.649, "ZBL": 8.729, "Kr–C": 3.286, "Molière": 3.451}, {"distance_Å": 2.2, "r²SCAN": -1.472, "LDA": -2.618, "PBE0": -1.47, "ωB97M-V": -1.165, "Hartree–Fock": 0.612, "MP2": -1.44, "CCSD(T)": -1.101, "ZBL": 4.956, "Kr–C": 1.479, "Molière": 1.469}, {"distance_Å": 2.4, "r²SCAN": -2.893, "LDA": -3.94, "PBE0": -2.84, "ωB97M-V": -2.489, "Hartree–Fock": -0.762, "MP2": -2.747, "CCSD(T)": -2.498, "ZBL": 2.878, "Kr–C": 0.671, "Molière": 0.631}], "closest_approach": {"about": "The turning point of a head-on collision with that energy in the centre-of-mass frame, by interpolating each method's energies.", "values": [{"energy_eV": 1, "distance_Å": {"r²SCAN": 2.052, "LDA": 2.0, "PBE0": 2.051, "ωB97M-V": 2.063, "Hartree–Fock": 2.168, "MP2": 2.049, "CCSD(T)": 2.068, "ZBL": 2.806, "Kr–C": 2.299, "Molière": 2.291}, "formulas'_errors_in_%_of_r²SCAN's_distance": {"ZBL": 36.7, "Kr–C": 12.0, "Molière": 11.6}, "of_the_methods_but_Hartree–Fock": {"spread_in_%_of_r²SCAN's_distance": 3.3, "against_ZBL": "all stop the atoms closer together"}}, {"energy_eV": 3, "distance_Å": {"r²SCAN": 1.976, "LDA": 1.933, "PBE0": 1.974, "ωB97M-V": 1.984, "Hartree–Fock": 2.056, "MP2": 1.971, "CCSD(T)": 1.987, "ZBL": 2.384, "Kr–C": 2.023, "Molière": 2.033}, "formulas'_errors_in_%_of_r²SCAN's_distance": {"ZBL": 20.6, "Kr–C": 2.3, "Molière": 2.8}, "of_the_methods_but_Hartree–Fock": {"spread_in_%_of_r²SCAN's_distance": 2.7, "against_ZBL": "all stop the atoms closer together"}}, {"energy_eV": 10, "distance_Å": {"r²SCAN": 1.812, "LDA": 1.784, "PBE0": 1.81, "ωB97M-V": 1.816, "Hartree–Fock": 1.855, "MP2": 1.806, "CCSD(T)": 1.817, "ZBL": 1.953, "Kr–C": 1.726, "Molière": 1.754}, "formulas'_errors_in_%_of_r²SCAN's_distance": {"ZBL": 7.8, "Kr–C": -4.8, "Molière": -3.2}, "of_the_methods_but_Hartree–Fock": {"spread_in_%_of_r²SCAN's_distance": 1.8, "against_ZBL": "all stop the atoms closer together"}}, {"energy_eV": 30, "distance_Å": {"r²SCAN": 1.583, "LDA": 1.566, "PBE0": 1.581, "ωB97M-V": 1.584, "Hartree–Fock": 1.604, "MP2": 1.578, "CCSD(T)": 1.584, "ZBL": 1.599, "Kr–C": 1.461, "Molière": 1.505}, "formulas'_errors_in_%_of_r²SCAN's_distance": {"ZBL": 1.0, "Kr–C": -7.7, "Molière": -4.9}, "of_the_methods_but_Hartree–Fock": {"spread_in_%_of_r²SCAN's_distance": 1.2, "against_ZBL": "all stop the atoms closer together"}}, {"energy_eV": 100, "distance_Å": {"r²SCAN": 1.278, "LDA": 1.27, "PBE0": 1.277, "ωB97M-V": 1.279, "Hartree–Fock": 1.287, "MP2": 1.276, "CCSD(T)": 1.279, "ZBL": 1.258, "Kr–C": 1.181, "Molière": 1.239}, "formulas'_errors_in_%_of_r²SCAN's_distance": {"ZBL": -1.6, "Kr–C": -7.5, "Molière": -3.0}, "of_the_methods_but_Hartree–Fock": {"spread_in_%_of_r²SCAN's_distance": 0.7, "against_ZBL": "all stop the atoms farther apart"}}, {"energy_eV": 300, "distance_Å": {"r²SCAN": 1.012, "LDA": 1.008, "PBE0": 1.012, "ωB97M-V": 1.013, "Hartree–Fock": 1.018, "MP2": 1.013, "CCSD(T)": 1.014, "ZBL": 0.987, "Kr–C": 0.94, "Molière": 1.005}, "formulas'_errors_in_%_of_r²SCAN's_distance": {"ZBL": -2.5, "Kr–C": -7.1, "Molière": -0.7}, "of_the_methods_but_Hartree–Fock": {"spread_in_%_of_r²SCAN's_distance": 0.6, "against_ZBL": "all stop the atoms farther apart"}}, {"energy_eV": 1000, "distance_Å": {"r²SCAN": 0.744, "LDA": 0.741, "PBE0": 0.744, "ωB97M-V": 0.744, "Hartree–Fock": 0.748, "ZBL": 0.73, "Kr–C": 0.7, "Molière": 0.761}, "formulas'_errors_in_%_of_r²SCAN's_distance": {"ZBL": -1.9, "Kr–C": -5.9, "Molière": 2.3}, "of_the_methods_but_Hartree–Fock": {"spread_in_%_of_r²SCAN's_distance": 0.4, "against_ZBL": "all stop the atoms farther apart"}}, {"energy_eV": 3000, "distance_Å": {"r²SCAN": 0.534, "LDA": 0.533, "PBE0": 0.534, "ωB97M-V": 0.534, "Hartree–Fock": 0.536, "ZBL": 0.53, "Kr–C": 0.511, "Molière": 0.555}, "formulas'_errors_in_%_of_r²SCAN's_distance": {"ZBL": -0.8, "Kr–C": -4.3, "Molière": 3.9}, "of_the_methods_but_Hartree–Fock": {"spread_in_%_of_r²SCAN's_distance": 0.2, "against_ZBL": "all stop the atoms farther apart"}}]}, "momentum_transfer_cross_section": {"about": "The classical scattering integral of 1 − cos θ over the impact area, at that energy in the centre-of-mass frame, by our own quadrature. A calculated curve counts only where it's positive, so the pair's attraction is left out. The nuclear stopping is the energy that the moving atom loses to one at rest, integrated over the impact area, and so is that area times half its loss in a head-on collision. It's for the elements' mean masses, and leaves out electronic stopping.", "values": [{"energy_eV": 100, "area_Å²": {"r²SCAN": 5.95, "LDA": 5.86, "PBE0": 5.94, "ωB97M-V": 5.95, "Hartree–Fock": 6.04, "MP2": 5.92, "CCSD(T)": 5.95, "ZBL": 5.73, "Kr–C": 4.98, "Molière": 5.41}, "formulas'_errors_in_%_of_r²SCAN's_area": {"ZBL": -3.7, "Kr–C": -16.2, "Molière": -9.0}, "nuclear_stopping": {"Te on Te": {"energy_in_the_laboratory_eV": 200, "eV_Å²": {"r²SCAN": 595.0, "ZBL": 573.0}}}}, {"energy_eV": 300, "area_Å²": {"r²SCAN": 3.79, "LDA": 3.76, "PBE0": 3.78, "ωB97M-V": 3.79, "Hartree–Fock": 3.83, "MP2": 3.79, "CCSD(T)": 3.8, "ZBL": 3.59, "Kr–C": 3.24, "Molière": 3.65}, "formulas'_errors_in_%_of_r²SCAN's_area": {"ZBL": -5.2, "Kr–C": -14.4, "Molière": -3.7}, "nuclear_stopping": {"Te on Te": {"energy_in_the_laboratory_eV": 600, "eV_Å²": {"r²SCAN": 1140.0, "ZBL": 1080.0}}}}, {"energy_eV": 1000, "area_Å²": {"r²SCAN": 2.14, "LDA": 2.13, "PBE0": 2.14, "ωB97M-V": 2.15, "Hartree–Fock": 2.17, "ZBL": 2.03, "Kr–C": 1.86, "Molière": 2.18}, "formulas'_errors_in_%_of_r²SCAN's_area": {"ZBL": -5.5, "Kr–C": -13.2, "Molière": 1.5}, "nuclear_stopping": {"Te on Te": {"energy_in_the_laboratory_eV": 2000, "eV_Å²": {"r²SCAN": 2140.0, "ZBL": 2030.0}}}}, {"energy_eV": 3000, "area_Å²": {"r²SCAN": 1.14, "LDA": 1.13, "PBE0": 1.14, "ωB97M-V": 1.14, "Hartree–Fock": 1.15, "ZBL": 1.11, "Kr–C": 1.03, "Molière": 1.22}, "formulas'_errors_in_%_of_r²SCAN's_area": {"ZBL": -2.6, "Kr–C": -9.7, "Molière": 7.2}, "nuclear_stopping": {"Te on Te": {"energy_in_the_laboratory_eV": 6000, "eV_Å²": {"r²SCAN": 3420.0, "ZBL": 3330.0}}}}]}, "electronic_states": {"about": "In r²SCAN. The screening is the energy as a share of the bare nuclei's repulsion. The spin is the excess of electrons with one spin over those with the other, or 2S. Where S² is well over S(S + 1), the determinant mixes several spin states, and its spin needn't be the true ground state's. Other methods' spins are given where their lowest configuration's differs. A dipole is positive if the second atom's end is. The next configuration's energy is over the lowest's, and is given only where one that was run lies within 1 eV. It has to differ in its numbers of σ, π, δ or φ electrons, or of doubly filled orbitals.", "values": [{"distance_Å": 0.35, "screening": 0.0879, "electrons": "38 σ, 42 π, 20 δ, 4 φ", "spin": 2, "S²": 2.01, "highest_filled_level_eV": -1.97, "next_configuration_eV": 0.56, "starts_tried": 14}, {"distance_Å": 0.4, "screening": 0.0705, "electrons": "38 σ, 42 π, 20 δ, 4 φ", "spin": 2, "S²": 2.0, "highest_filled_level_eV": -2.01, "next_configuration_eV": 0.91, "starts_tried": 15}, {"distance_Å": 0.45, "screening": 0.0573, "electrons": "38 σ, 42 π, 20 δ, 4 φ", "spin": 2, "S²": 2.01, "highest_filled_level_eV": -5.07, "next_configuration_eV": 0.97, "starts_tried": 14}, {"distance_Å": 0.5, "screening": 0.0471, "electrons": "38 σ, 42 π, 20 δ, 4 φ", "spin": 2, "S²": 2.01, "highest_filled_level_eV": -6.14, "starts_tried": 15}, {"distance_Å": 0.6, "screening": 0.0319, "electrons": "39 σ, 44 π, 20 δ, 1 φ", "spin": 2, "S²": 2.01, "highest_filled_level_eV": -4.75, "next_configuration_eV": 0.47, "starts_tried": 25}, {"distance_Å": 0.7, "screening": 0.022, "electrons": "40 σ, 46 π, 18 δ", "spin": 4, "S²": 6.01, "highest_filled_level_eV": -4.28, "spin_in_other_methods": {"LDA": 2}, "next_configuration_eV": 0.15, "starts_tried": 26}, {"distance_Å": 0.8, "screening": 0.016, "electrons": "42 σ, 45 π, 17 δ", "spin": 2, "S²": 2.01, "highest_filled_level_eV": -2.92, "next_configuration_eV": 0.42, "starts_tried": 26}, {"distance_Å": 0.9, "screening": 0.0115, "electrons": "42 σ, 46 π, 16 δ", "spin": 2, "S²": 2.01, "highest_filled_level_eV": -2.65, "next_configuration_eV": 0.36, "starts_tried": 18}, {"distance_Å": 1.0, "screening": 0.00813, "electrons": "42 σ, 46 π, 16 δ", "spin": 2, "S²": 2.02, "highest_filled_level_eV": -2.99, "next_configuration_eV": 0.95, "starts_tried": 15}, {"distance_Å": 1.1, "screening": 0.0058, "electrons": "42 σ, 46 π, 16 δ", "spin": 2, "S²": 2.01, "highest_filled_level_eV": -3.28, "next_configuration_eV": 0.98, "starts_tried": 16}, {"distance_Å": 1.2, "screening": 0.00419, "electrons": "42 σ, 46 π, 16 δ", "spin": 2, "S²": 2.01, "highest_filled_level_eV": -3.52, "next_configuration_eV": 0.99, "starts_tried": 35}, {"distance_Å": 1.3, "screening": 0.00306, "electrons": "42 σ, 46 π, 16 δ", "spin": 2, "S²": 2.01, "highest_filled_level_eV": -3.72, "next_configuration_eV": 1.0, "starts_tried": 29}, {"distance_Å": 1.4, "screening": 0.00224, "electrons": "42 σ, 46 π, 16 δ", "spin": 2, "S²": 2.01, "highest_filled_level_eV": -3.87, "starts_tried": 25}, {"distance_Å": 1.5, "screening": 0.00162, "electrons": "42 σ, 46 π, 16 δ", "spin": 2, "S²": 2.01, "highest_filled_level_eV": -4.01, "starts_tried": 26}, {"distance_Å": 1.6, "screening": 0.00114, "electrons": "42 σ, 46 π, 16 δ", "spin": 2, "S²": 2.01, "highest_filled_level_eV": -4.15, "starts_tried": 24}, {"distance_Å": 1.8, "screening": 0.000495, "electrons": "42 σ, 46 π, 16 δ", "spin": 2, "S²": 2.01, "highest_filled_level_eV": -4.44, "next_configuration_eV": 0.99, "starts_tried": 24}, {"distance_Å": 2.0, "screening": 0.000119, "electrons": "42 σ, 46 π, 16 δ", "spin": 2, "S²": 2.01, "highest_filled_level_eV": -4.77, "next_configuration_eV": 0.98, "starts_tried": 24}, {"distance_Å": 2.2, "screening": -8.32e-05, "electrons": "42 σ, 46 π, 16 δ", "spin": 2, "S²": 2.01, "highest_filled_level_eV": -5.11, "next_configuration_eV": 0.96, "starts_tried": 26}, {"distance_Å": 2.4, "screening": -0.000178, "electrons": "42 σ, 46 π, 16 δ", "spin": 2, "S²": 2.01, "highest_filled_level_eV": -5.42, "next_configuration_eV": 0.94, "starts_tried": 30}]}, "convergence_with_the_basis": [{"distance_Å": 0.5, "r²SCAN_eV": {"double_zeta": 3718.5, "triple_zeta": 3670.7, "quadruple_zeta": 3639.8}, "triple_over_quadruple_in_%": 0.9}, {"distance_Å": 1.0, "r²SCAN_eV": {"double_zeta": 321.3, "triple_zeta": 316.5, "quadruple_zeta": 315.6}, "triple_over_quadruple_in_%": 0.3}, {"distance_Å": 1.6, "r²SCAN_eV": {"double_zeta": 28.1, "triple_zeta": 27.85, "quadruple_zeta": 27.68}, "triple_over_quadruple_in_%": 0.6}, {"distance_Å": 2.0, "r²SCAN_eV": {"double_zeta": 2.374, "triple_zeta": 2.325, "quadruple_zeta": 2.282}, "triple_over_quadruple_in_%": 1.9}], "against_VASP": {"about": "How close VASP's PAW files can come. These are other runs than those above: r²SCAN without spin and with Fermi smearing of 0.3 eV, for the pair and its atoms, so that both codes treat spin and occupations alike. The values are free energies. VASP had its PBE-made files, a cubic box of 11 Å and the stated cutoff. Its error is against PySCF with all electrons, and includes those of its frozen cores, its overlapping spheres, its cutoff and its box, and that of PySCF's basis. The box's reached 3.5% in tests with Cs, at 3 eV. VASP's error is given as a percentage only where the all-electron repulsion is over 3 eV. A null is a run that didn't converge or finish, as VASP's may not where its spheres overlap far.", "values": [{"distance_Å": 1.1, "all_electrons_eV": 205.4, "VASP_eV": {"Te at 400 eV": 146.4, "Te_sv_GW at 900 eV": 198.8}, "error_in_%": {"Te at 400 eV": -28.7, "Te_sv_GW at 900 eV": -3.2}}, {"distance_Å": 1.2, "all_electrons_eV": 136.1, "VASP_eV": {"Te at 400 eV": 113.6, "Te_sv_GW at 900 eV": 138.9}, "error_in_%": {"Te at 400 eV": -16.5, "Te_sv_GW at 900 eV": 2.1}}, {"distance_Å": 1.3, "all_electrons_eV": 91.67, "VASP_eV": {"Te at 400 eV": 85.67, "Te_sv_GW at 900 eV": 95.81}, "error_in_%": {"Te at 400 eV": -6.5, "Te_sv_GW at 900 eV": 4.5}}, {"distance_Å": 1.4, "all_electrons_eV": 62.2, "VASP_eV": {"Te at 400 eV": 62.33, "Te_sv_GW at 900 eV": 64.63}, "error_in_%": {"Te at 400 eV": 0.2, "Te_sv_GW at 900 eV": 3.9}}, {"distance_Å": 1.5, "all_electrons_eV": 41.97, "VASP_eV": {"Te at 400 eV": 43.35, "Te_sv_GW at 900 eV": 42.78}, "error_in_%": {"Te at 400 eV": 3.3, "Te_sv_GW at 900 eV": 1.9}}, {"distance_Å": 1.6, "all_electrons_eV": 27.78, "VASP_eV": {"Te at 400 eV": 28.81, "Te_sv_GW at 900 eV": 27.87}, "error_in_%": {"Te at 400 eV": 3.7, "Te_sv_GW at 900 eV": 0.3}}, {"distance_Å": 1.8, "all_electrons_eV": 10.63, "VASP_eV": {"Te at 400 eV": 10.86, "Te_sv_GW at 900 eV": 10.53}, "error_in_%": {"Te at 400 eV": 2.1, "Te_sv_GW at 900 eV": -1.0}}, {"distance_Å": 2.0, "all_electrons_eV": 2.221, "VASP_eV": {"Te at 400 eV": 2.25, "Te_sv_GW at 900 eV": 2.158}}, {"distance_Å": 2.2, "all_electrons_eV": -1.603, "VASP_eV": {"Te at 400 eV": -1.616, "Te_sv_GW at 900 eV": -1.634}}, {"distance_Å": 2.4, "all_electrons_eV": -3.052, "VASP_eV": {"Te at 400 eV": -3.066, "Te_sv_GW at 900 eV": -3.066}}]}, "run_times": ["a free atom's levels in PySCF, in r²SCAN and then Hartree–Fock, to choose its frozen core (1 atoms): 5 s on 16 vCPUs (AMD EPYC).", "all-electron runs of a free atom in PySCF: a search of its configurations in r²SCAN, and then LDA, PBE0, ωB97M-V, Hartree–Fock, MP2 and CCSD(T) (1 atoms): 67 s on 16 vCPUs (AMD EPYC).", "all-electron runs of the pair at each distance in PySCF: a search of its configurations in r²SCAN, and then LDA, PBE0, ωB97M-V, Hartree–Fock, MP2 and CCSD(T) (2 atoms): 5,290 s on 32 vCPUs (Intel Xeon).", "a search of the pair's configurations, in all-electron Hartree–Fock in PySCF (2 atoms): 503 s on 32 vCPUs (AMD EPYC).", "all-electron r²SCAN single points without spin in PySCF, of the pair and its atoms (2 atoms): 151 s on 16 vCPUs (AMD EPYC)."]}